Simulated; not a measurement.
{"formula": "Ti2SnO6", "space_group": "P-31m", "property": "point defect", "of": {"defect": "interstitial O"}, "method": {"name": "r²SCAN supercell at one k-point, searched from several starting structures in PBEsol, corrected for its size, and set against HSE06's band edges", "program": "VASP 6.6.1, with our DFT code for the band edges and the permittivity, and pydefect 0.10.1 for the correction", "known_error": "This sort of defect wasn't checked systematically, but donors' levels deeper than 0.1 eV were 0.4 eV from measured ones on average, and anion vacancies' 0.6 eV; formation energies were 0.5 eV off for Schottky and Frenkel pairs, nearly all in halides, and a like calculation of neutral oxygen vacancies was 0.8 eV off."}, "notes": ["Charges from +4 to −2 were calculated, in a supercell of 72 atoms whose images lie 10.0 Å apart. There, at one mean-value k-point, away from Γ, VASP relaxed 25 defect structures with PBEsol, and then, with r²SCAN, the best at each charge that the defect held. A relaxation stops, often at its first step in the second functional, once it is predicted to gain under 4 meV more in the first or 8 meV in the second, and that gain is counted. One that runs out of steps may have up to 50 meV left. The size correction (after Kumagai and Oba) uses a static permittivity of 18 to 58 by axis.", "O₂ is taken as no richer than at 1000 K and 1 bar, and all else is at 0 K.", "Each charge's spin was chosen at a k-point that splits degenerate levels, and in PBEsol unless another came close there, so a higher one may be the true one. Only its likeliest places were calculated, so a lower one may have been missed. Only the nearest neighbours are listed, so longer bonds may be left out. In such a compound of Ti, HSE06's gap may be too wide as well as too narrow, and the levels' depths err with it. The edges' error also passes into the formation energies of charged states, and of those with a shallow or localised carrier.", "The remaining notes are on the crystal's structure and ground state.", "The gap in r²SCAN is typically 20 to 30% too narrow, by our tests."], "caution": "Some of these results are doubtful; see the notes after them.", "values": {"host_band_gap_eV": 3.47, "stable_charges": [2, 0, -2], "further_charges_may_be_stable": true, "transition_levels": [{"charges": "+2/0", "above_valence_band_eV": 1.31, "below_conduction_band_eV": 2.16}, {"charges": "0/-2", "above_valence_band_eV": 2.69, "below_conduction_band_eV": 0.78}], "formation_energy_with_fermi_level_at_valence_band_top_eV": {"+2": 1.05, "+1": 2.46, "0": 3.68, "-1": 7.02, "-2": 9.06}, "formation_energy_with_fermi_level_in_mid_gap_eV": 3.68, "growth_for_these_energies": {"favours_the_defect": "most", "chemical_potentials_from_elements_at_0_K_eV": {"O": -1.1}, "in_equilibrium_with": ["the phases into which the crystal would decompose, in its place", "O₂ gas at 1000 K and 1 bar"]}, "opposite_growth": {"chemical_potentials_from_elements_at_0_K_eV": {"O": -2.8}, "in_equilibrium_with": ["the phases into which the crystal would decompose, in its place", "elemental Sn", "solid SnO₂ from the Materials Project"], "adds_to_formation_energy_eV": 1.7}}, "structure": {"cell": {"a": 5.012, "c": 4.449}, "sites": [["Ti", "2c", "1/3", "2/3", 0], ["Sn", "1b", 0, 0, 0.5], ["O", "6k", 0.3435, 0, 0.2356]], "relaxed_in": "r²SCAN", "starting_structure": "a calculated one from the Alexandria database"}, "ground_state": {"method": "r²SCAN", "program": "our DFT code", "energy_above_hull_meV_per_atom": 45, "magnetic_order": "none"}, "notes_on_the_results": {"notes": ["Aligned by the mean electrostatic potential, HSE06's valence-band top lies 0.69 eV below r²SCAN's, and its conduction-band bottom 0.39 eV above r²SCAN's, whose gap is 2.39 eV with the supercell's settings. These values leave out spin–orbit coupling, which hardly changes the ground state's gap. Unless it is said below, a deep level stays put while those edges move, so its depth changes by that edge's shift.", "The level (+2/0) takes more than one electron at once, but there the charge +1 lies 0.10 eV higher, so near that a negative U isn't shown. The level (0/−2) takes more than one electron at once (negative U), and there the charge −1 lies 0.65 eV higher.", "At a charge of −2, it has 2 Ti at 1.81 Å. At a charge of 0, it has 1 O at 1.44 Å, and one O atom has moved 0.8 Å away from it. At a charge of +2, it has 2 O at 1.46 Å. At a charge of +4, it has 2 O at 1.39 Å.", "These energies put the crystal 45 meV per atom above its competing phases of other formulas, so it is taken as level with them, which narrows the chemical potentials' range or fixes them. From its element at 0 K, whatever else that would form, it costs 1.10 eV less.", "At a charge of +2 the defect can capture an electron from the conduction-band bottom, which frees 2.06 eV. Its luminescence isn't settled, since with the atoms held the charge of +1 didn't stay on the defect, so these numbers are only for information. The atoms then move, by 4.3 amu^½ Å in mass-weighted distance, and give 2.20 eV to phonons, which is more than that, so it gives off no light. Of that relaxation, 0.21 eV is the correction for the cell's size, mostly for the ions' polarisation beyond it. The motion and its forces are only those within the cell. By the forces that set off that motion, the phonons' mean energy is 8 meV, and so the Huang–Rhys factor is 267. The two states' parabolas cross 0.00 eV up, which is the classical barrier to capture without light. Any error in HSE06's gap passes into these energies. This capture is at the level (+2/+1), 1.41 eV above the valence-band top and 2.06 eV below the conduction-band bottom. That isn't among the levels above, since the state at a charge of +1 misses being stable by 0.10 eV where it comes nearest. In that state, with one unpaired electron and 70% of the atoms' spin on two O, it has 1 O at 1.35 Å.", "At a charge of +4, but for the move of the valence-band top to HSE06's, holes are bound hardly more deeply than in the perfect crystal, if at all, and may lie on the host. So that charge isn't counted. Whether a charge more positive than +2 is stable isn't known, since that turns on an energy that this method can't give.", "These numbers aren't settled, and are only for information. With the Fermi level at the valence-band top, the formation energy came out at 0.04 eV at a charge of +4 and 0.55 eV at +3. Counted from the valence-band top, the runs put the level (+4/+2) at 0.51 eV."]}, "run_times": {"this_property": ["Our DFT code, r²SCAN single point (9 atoms, 5×5×5 k-mesh): 5 s on 4 vCPUs (Intel Xeon 6975P-C).", "Our DFT code, HSE06 single point with band energies (9 atoms, 5×5×5 k-mesh, bands at 5 k-points): 22 s on 16 vCPUs (AMD EPYC).", "Our DFT code, r²SCAN single point with band energies (9 atoms, 252 k-points, bands at 4 k-points): 5 s on 4 vCPUs (Intel Xeon 6975P-C).", "Our DFT code, r²SCAN DFPT Γ-point phonons, permittivity and Born charges with their ground state (9 atoms, 150 k-points, further k-points of its own for the field's response): 42 s on 4 vCPUs (Intel Xeon 6975P-C).", "pydefect, finite-size charge corrections, 26 runs: 2 to 5 s each on 4 vCPUs, summing to 74 s.", "Its runs, timed or not, include those on the perfect crystal, and any on an element, but not those behind its hull of competing phases."]}}